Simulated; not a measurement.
{"series": "Dopants on 4.17% of the Mo sites of 2H-MoTe₂ (5.4×10²⁰ cm⁻³)", "what_changes": "the dopant", "about": "These values are gathered from the members' own records, and the series may have further members that aren't given here. A pair of members is compared in the methods that have both. The methods disagree on it if two put it in opposite orders, each by more than any stated margin, and it's otherwise too close to tell if one is within that margin. Signs are counted likewise. A percentage is null where the mean size is within the margin. Agreement between methods doesn't show that they're right.", "quantities": [{"quantity": "free electrons for each dopant, with holes negative", "methods_and_checks": ["Plane-wave PAW calculations in VASP 6.6.1 (our patched build) of ordered supercells with the undoped lattice, on r²SCAN's structures (with rVV10 in a layered host), with no spin–orbit coupling. Our own script unfolds their bands onto the host's."], "agreement": {"margin": 0.15, "all methods": {"on_each_pair's_order": {"agree": 33, "disagree": 0, "too_close_to_tell": 69}}, "LAK against TASK": {"on_each_pair's_order": {"agree": 24, "disagree": 0, "too_close_to_tell": 67}, "mean_difference": 0.0, "mean_absolute_difference_as_percent_of_the_mean_size": null}, "r²SCAN against TASK": {"on_each_pair's_order": {"agree": 27, "disagree": 0, "too_close_to_tell": 39}, "mean_difference": 0.0, "mean_absolute_difference_as_percent_of_the_mean_size": 0.0}, "HSE06 against TASK": {"on_each_pair's_order": {"agree": 4, "disagree": 0, "too_close_to_tell": 2}, "mean_difference": 0.0, "mean_absolute_difference_as_percent_of_the_mean_size": 0.0}}}, {"quantity": "the gap between the cell's own filled and empty bands, at the undoped lattice, in eV", "methods_and_checks": ["Plane-wave PAW calculations in VASP 6.6.1 (our patched build) of ordered supercells with the undoped lattice, on r²SCAN's structures (with rVV10 in a layered host), with no spin–orbit coupling. Our own script unfolds their bands onto the host's. It's over the k-points that were run, and counts the dopant's own bands. It's negative where they overlap, and isn't given where the carriers are clearly free or a band is partly filled."], "agreement": {"margin": 0.01, "all methods": {"on_each_pair's_order": {"agree": 50, "disagree": 1, "too_close_to_tell": 4}}, "TASK against r²SCAN": {"on_each_pair's_order": {"agree": 53, "disagree": 0, "too_close_to_tell": 2}, "mean_difference": 0.109, "mean_absolute_difference_as_percent_of_the_mean_size": 31.5}, "LAK against r²SCAN": {"on_each_pair's_order": {"agree": 51, "disagree": 1, "too_close_to_tell": 3}, "mean_difference": 0.108, "mean_absolute_difference_as_percent_of_the_mean_size": 31.3}, "HSE06 against r²SCAN": {"on_each_pair's_order": {"agree": 1, "disagree": 0}, "mean_difference": 0.351, "mean_absolute_difference_as_percent_of_the_mean_size": 54.2}}}, {"quantity": "the change in the gap between the host's band edges, at the undoped lattice, in eV", "methods_and_checks": ["Plane-wave PAW calculations in VASP 6.6.1 (our patched build) of ordered supercells with the undoped lattice, on r²SCAN's structures (with rVV10 in a layered host), with no spin–orbit coupling. Our own script unfolds their bands onto the host's. None of these functionals has the carriers' dynamical screening, which narrows a real doped crystal's gap, and only the hybrid has part of their exchange. The gap's narrowing by carriers missed our check: for Si in β-Ga₂O₃ and Zn in GaAs, HSE06 gave only about 12% of that inferred from measurements, and the meta-GGAs about 5%. For 11 isovalent dopants in tetrahedral hosts and In₂O₃, HSE06's change of gap, with the lattice free, always had the measured sign, and a median error of 0.02 eV, or 18% (15 to 34% in the meta-GGAs). It missed our check on the differences between one host's dopants. The array's shape matters. For 147 dopants in two shapes of cell, scaled to one concentration, r²SCAN's change of gap differed by a median of 0.012 eV (28% of it), and for one in ten by over 0.04 eV, or more than its own size. The edges are the host's own, at Γ and at 0.58 of the way from Γ to K, and each is the mean of any states that the dopant splits, at one k-point of the cell. Its own states, a split-off one or another valley may lie further into the gap."], "agreement": {"margin": 0.01, "all methods": {"on_each_pair's_order": {"agree": 49, "disagree": 1, "too_close_to_tell": 12}}, "r²SCAN against TASK": {"on_each_pair's_order": {"agree": 33, "disagree": 0, "too_close_to_tell": 12}, "mean_difference": 0.0085, "mean_absolute_difference_as_percent_of_the_mean_size": 45.4}, "LAK against TASK": {"on_each_pair's_order": {"agree": 36, "disagree": 1, "too_close_to_tell": 8}, "mean_difference": 0.0159, "mean_absolute_difference_as_percent_of_the_mean_size": 49.5}, "HSE06 against TASK": {"on_each_pair's_order": {"agree": 5, "disagree": 0, "too_close_to_tell": 1}, "mean_difference": 0.0005, "mean_absolute_difference_as_percent_of_the_mean_size": 66.7}}}, {"quantity": "the change in the gap once the lattice is free, in eV", "methods_and_checks": ["Plane-wave PAW calculations in VASP 6.6.1 (our patched build) of ordered supercells with the undoped lattice, on r²SCAN's structures (with rVV10 in a layered host), with no spin–orbit coupling. Our own script unfolds their bands onto the host's. None of these functionals has the carriers' dynamical screening, which narrows a real doped crystal's gap, and only the hybrid has part of their exchange. The gap's narrowing by carriers missed our check: for Si in β-Ga₂O₃ and Zn in GaAs, HSE06 gave only about 12% of that inferred from measurements, and the meta-GGAs about 5%. For 11 isovalent dopants in tetrahedral hosts and In₂O₃, HSE06's change of gap, with the lattice free, always had the measured sign, and a median error of 0.02 eV, or 18% (15 to 34% in the meta-GGAs). It missed our check on the differences between one host's dopants. The array's shape matters. For 147 dopants in two shapes of cell, scaled to one concentration, r²SCAN's change of gap differed by a median of 0.012 eV (28% of it), and for one in ten by over 0.04 eV, or more than its own size. The edges are the host's own, at Γ and at 0.58 of the way from Γ to K, and each is the mean of any states that the dopant splits, at one k-point of the cell. Its own states, a split-off one or another valley may lie further into the gap. To that is added the undoped host's change of gap, in r²SCAN+rVV10, under the strain that would free the doped cell."], "agreement": {"margin": 0.01, "all methods": {"on_each_pair's_order": {"agree": 36, "disagree": 0, "too_close_to_tell": 9}}, "TASK against r²SCAN": {"on_each_pair's_order": {"agree": 37, "disagree": 0, "too_close_to_tell": 8}, "mean_difference": -0.0086, "mean_absolute_difference_as_percent_of_the_mean_size": 39.8}, "LAK against r²SCAN": {"on_each_pair's_order": {"agree": 23, "disagree": 0, "too_close_to_tell": 5}, "mean_difference": 0.004, "mean_absolute_difference_as_percent_of_the_mean_size": 18.1}, "HSE06 against r²SCAN": {"on_each_pair's_order": {"agree": 5, "disagree": 0, "too_close_to_tell": 1}, "mean_difference": -0.00725, "mean_absolute_difference_as_percent_of_the_mean_size": 38.4}}}, {"quantity": "the Fermi level's depth into the valence band, in eV", "methods_and_checks": ["Plane-wave PAW calculations in VASP 6.6.1 (our patched build) of ordered supercells with the undoped lattice, on r²SCAN's structures (with rVV10 in a layered host), with no spin–orbit coupling. Our own script unfolds their bands onto the host's. The rise of the absorption edge, or of the Fermi level over the valence edge, missed our check: for 10 donors in oxides and GaN, HSE06's was always above the measured one, by a median of 0.24 eV, or 82%, and the meta-GGAs' by 0.23 to 0.29 eV. It had the right order in 39 of the 41 pairs of one lab's samples that differ by over 0.05 eV. Between two shapes of cell, for 120 donors and acceptors in r²SCAN, the dopant's effect on the Fermi level differed by a median of 0.006 eV (2% of its depth), and for one in ten by over 0.04 eV (9%). Its effect on the mass differed by under 4% of the mass for nine in ten. "], "agreement": {"margin": 0.03, "all methods": {"on_each_pair's_order": {"agree": 0, "disagree": 0, "too_close_to_tell": 3}}, "TASK against r²SCAN": {"on_each_pair's_order": {"agree": 0, "disagree": 0, "too_close_to_tell": 3}, "mean_difference": -0.011, "mean_absolute_difference_as_percent_of_the_mean_size": 9.6}, "HSE06 against r²SCAN": {"on_each_pair's_order": {"agree": 0, "disagree": 0, "too_close_to_tell": 1}, "mean_difference": 0.0075, "mean_absolute_difference_as_percent_of_the_mean_size": 6.3}, "LAK against r²SCAN": {"on_each_pair's_order": {"agree": 0, "disagree": 0, "too_close_to_tell": 1}, "mean_difference": -0.017, "mean_absolute_difference_as_percent_of_the_mean_size": 14.3}}}, {"quantity": "the holes' optical mass, in free electron masses", "methods_and_checks": ["Plane-wave PAW calculations in VASP 6.6.1 (our patched build) of ordered supercells with the undoped lattice, on r²SCAN's structures (with rVV10 in a layered host), with no spin–orbit coupling. Our own script unfolds their bands onto the host's. The masses missed our check against measured plasma energies: for 10 pairs of host and dopant, HSE06's median error was 32%, and the meta-GGAs' 19 to 34%. In HSE06, Mo in In₂O₃ got no mass, and counts as a miss. P in Ge was within 1%, Sn in In₂O₃ about 10% too light, C in GaAs 45% too heavy, and Nb in SrTiO₃ 65% too light. Two labs' masses for Al in ZnO themselves differ by a factor of 1.8. Between two shapes of cell, for 120 donors and acceptors in r²SCAN, the dopant's effect on the Fermi level differed by a median of 0.006 eV (2% of its depth), and for one in ten by over 0.04 eV (9%). Its effect on the mass differed by under 4% of the mass for nine in ten."], "agreement": {"margin": 0.1, "all methods": {"on_each_pair's_order": {"agree": 1, "disagree": 0, "too_close_to_tell": 2}}, "TASK against r²SCAN": {"on_each_pair's_order": {"agree": 1, "disagree": 0, "too_close_to_tell": 2}, "mean_difference": -0.07, "mean_absolute_difference_as_percent_of_the_mean_size": 5.2}, "HSE06 against r²SCAN": {"on_each_pair's_order": {"agree": 0, "disagree": 0, "too_close_to_tell": 1}, "mean_difference": -0.165, "mean_absolute_difference_as_percent_of_the_mean_size": 12.6}, "LAK against r²SCAN": {"on_each_pair's_order": {"agree": 0, "disagree": 0, "too_close_to_tell": 1}, "mean_difference": -0.045, "mean_absolute_difference_as_percent_of_the_mean_size": 3.4}}}, {"quantity": "the holes' optical mass over that of the undoped host's rigid bands with as many, less one, in %", "methods_and_checks": ["Plane-wave PAW calculations in VASP 6.6.1 (our patched build) of ordered supercells with the undoped lattice, on r²SCAN's structures (with rVV10 in a layered host), with no spin–orbit coupling. Our own script unfolds their bands onto the host's. Between two shapes of cell, for 120 donors and acceptors in r²SCAN, the dopant's effect on the Fermi level differed by a median of 0.006 eV (2% of its depth), and for one in ten by over 0.04 eV (9%). Its effect on the mass differed by under 4% of the mass for nine in ten."], "agreement": {"margin": 8.0, "all methods": {"on_each_pair's_order": {"agree": 1, "disagree": 0, "too_close_to_tell": 2}}, "TASK against r²SCAN": {"on_each_pair's_order": {"agree": 1, "disagree": 0, "too_close_to_tell": 2}, "mean_difference": 5.0, "mean_absolute_difference_as_percent_of_the_mean_size": 44.1}, "HSE06 against r²SCAN": {"on_each_pair's_order": {"agree": 0, "disagree": 0, "too_close_to_tell": 1}, "mean_difference": -3.5, "mean_absolute_difference_as_percent_of_the_mean_size": null}, "LAK against r²SCAN": {"on_each_pair's_order": {"agree": 0, "disagree": 0, "too_close_to_tell": 1}, "mean_difference": 1.0, "mean_absolute_difference_as_percent_of_the_mean_size": null}}}, {"quantity": "the lattice's mean linear strain over the dopants' density, in Å³", "methods_and_checks": [{"for": ["V", "Nb", "Ta"], "about": "r²SCAN+rVV10 in VASP 6.6.1 (our patched build): the stress of an ordered supercell, relaxed at the undoped lattice, over the host's stiffness. Against measured lattices, for 17 dopants in Si, Ge, diamond, GaAs, GaSb and two oxides, the median error in the strain over the dopants' density was 0.25 Å³, or 9%, with every sign right, which passed our check. In those oxides, Nb's in SrTiO₃ was 1% too large, and Sn's in In₂O₃ 37% too small. It has no layered host. "}, {"for": ["Cr", "Mn", "Fe", "Tc", "Ru", "Sn", "W", "Re", "Os"], "about": "r²SCAN+rVV10 in VASP 6.6.1 (our patched build): the stress of an ordered supercell, relaxed at the undoped lattice, over the host's stiffness. Against measured lattices, for 17 dopants in Si, Ge, diamond, GaAs, GaSb and two oxides, the median error in the strain over the dopants' density was 0.25 Å³, or 9%, with every sign right, which passed our check. In those oxides, Nb's in SrTiO₃ was 1% too large, and Sn's in In₂O₃ 37% too small. It has no layered host."}]}, {"quantity": "the strain across c over the dopants' density, in Å³", "methods_and_checks": [{"for": ["V", "Nb", "Ta"], "about": "r²SCAN+rVV10 in VASP 6.6.1 (our patched build): the stress of an ordered supercell, relaxed at the undoped lattice, over the host's stiffness. Against measured lattices, for 17 dopants in Si, Ge, diamond, GaAs, GaSb and two oxides, the median error in the strain over the dopants' density was 0.25 Å³, or 9%, with every sign right, which passed our check. In those oxides, Nb's in SrTiO₃ was 1% too large, and Sn's in In₂O₃ 37% too small. It has no layered host. "}, {"for": ["Cr", "Mn", "Fe", "Tc", "Ru", "Sn", "W", "Re", "Os"], "about": "r²SCAN+rVV10 in VASP 6.6.1 (our patched build): the stress of an ordered supercell, relaxed at the undoped lattice, over the host's stiffness. Against measured lattices, for 17 dopants in Si, Ge, diamond, GaAs, GaSb and two oxides, the median error in the strain over the dopants' density was 0.25 Å³, or 9%, with every sign right, which passed our check. In those oxides, Nb's in SrTiO₃ was 1% too large, and Sn's in In₂O₃ 37% too small. It has no layered host."}]}, {"quantity": "the strain along c over the dopants' density, in Å³", "methods_and_checks": [{"for": ["V", "Nb", "Ta"], "about": "r²SCAN+rVV10 in VASP 6.6.1 (our patched build): the stress of an ordered supercell, relaxed at the undoped lattice, over the host's stiffness. Against measured lattices, for 17 dopants in Si, Ge, diamond, GaAs, GaSb and two oxides, the median error in the strain over the dopants' density was 0.25 Å³, or 9%, with every sign right, which passed our check. In those oxides, Nb's in SrTiO₃ was 1% too large, and Sn's in In₂O₃ 37% too small. It has no layered host. "}, {"for": ["Cr", "Mn", "Fe", "Tc", "Ru", "Sn", "W", "Re", "Os"], "about": "r²SCAN+rVV10 in VASP 6.6.1 (our patched build): the stress of an ordered supercell, relaxed at the undoped lattice, over the host's stiffness. Against measured lattices, for 17 dopants in Si, Ge, diamond, GaAs, GaSb and two oxides, the median error in the strain over the dopants' density was 0.25 Å³, or 9%, with every sign right, which passed our check. In those oxides, Nb's in SrTiO₃ was 1% too large, and Sn's in In₂O₃ 37% too small. It has no layered host."}]}, {"quantity": "the scattering potential for electrons, in eV Å³", "methods_and_checks": ["Plane-wave PAW calculations in VASP 6.6.1 (our patched build) of ordered supercells with the undoped lattice, on r²SCAN's structures (with rVV10 in a layered host), with no spin–orbit coupling. Our own script unfolds their bands onto the host's. The array folds host states near the conduction edge onto each other, and the dopant's self-consistent potential mixes them. The scattering potential is the root-mean-square matrix element between those that first become nearly level, about 0.02 eV from the edge and 0.59 Å⁻¹ apart, times the cell's volume. Where a second band is nearly level at the same wavevector, the mean includes the element with it too, which may be zero by symmetry. In the Born approximation the rate of scattering between them goes as its square. It isn't a mobility, and says nothing of scattering between other states. It's left out where the dopant mixes them strongly with further levels. It hasn't been checked against measurements."], "agreement": {"margin": 10.0, "all methods": {"on_each_pair's_order": {"agree": 2, "disagree": 0, "too_close_to_tell": 1}}, "LAK against r²SCAN": {"on_each_pair's_order": {"agree": 2, "disagree": 0, "too_close_to_tell": 1}, "mean_difference": 0.333, "mean_absolute_difference_as_percent_of_the_mean_size": 1.5}}}]}